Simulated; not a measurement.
{"formula": "Sr3In2As4", "space_group": "C2/c", "property": "band gap under pressure", "method": {"name": "r²SCAN+rVV10, from cells of slightly less and more volume with the shape and atoms relaxed, at 0 K", "program": "dft", "known_error": "In our tests of r²SCAN on nine mostly stiff crystals without moments, the gap's dE/d ln V was on average 1.0 eV from the measured one and its dE/dP 7 meV per GPa, though a soft crystal's error per GPa can be many times that."}, "caution": "The crystal's structure or ground state is in some doubt; see the notes after the results.", "values": {"gap_slope_with_pressure_meV_per_GPa": 39.9, "gap_slope_with_log_volume_eV": -1.78, "least_direct_gap_slope_with_log_volume_eV": -1.78, "hydrostatic_bulk_modulus_GPa": 44.7}, "structure": {"cell": {"a": 13.756, "b": 10.799, "c": 7.013, "beta": 91.74}, "sites": [["Sr", "4e", 0, 0.0987, 0.25], ["Sr", "8f", 0.1221, 0.3731, 0.968], ["In", "8f", 0.2028, 0.1239, 0.592], ["As", "8f", 0.1085, 0.3317, 0.4732], ["As", "8f", 0.1524, 0.0926, 0.9464]], "relaxed_in": "r²SCAN+rVV10", "starting_structure": "a guess, made by putting other elements into another crystal's structure, and relaxing or resizing it with learned potentials"}, "ground_state": {"method": "r²SCAN+rVV10", "program": "dft", "energy_above_hull_meV_per_atom": 22, "band_gap_eV": 1.04, "magnetic_order": "none"}, "notes_on_the_results": {"notes": ["With 2% less and more volume (steps of 0.02 in ln V), and the shape and atoms relaxed, the pressure changes by +0.93 and −0.86 GPa, which is a bulk modulus of 44.7 GPa. Each 1% of volume changes a by 0.26%, b by 0.25% and c by 0.49%, and the angles too.", "The r²SCAN+rVV10 gap changes by +33 meV when squeezed and by −39 meV when stretched, so dE/d ln V is −1.78 eV and dE/dP is 39.9 meV per GPa.", "The gap stays direct, so the least direct gap has nearly the same slope.", "The remaining notes are on the crystal's structure and ground state.", "The crystal lies 22 meV per atom above another structure of this formula, one built by analogy with a form of Sr₃In₂P₄, in space group Pnnm.", "At its size, the gap in r²SCAN+rVV10 is typically 20 to 40% too narrow, by our tests, and can be under half the real one."]}, "run_times": {"this_property": ["r²SCAN+rVV10 relaxation in a fixed cell, 7 runs (18 atoms, 90 k-points): from 17 s (1 step) to 44 s (4 steps) on 16 vCPUs, summing to 3.5 min.", "r²SCAN+rVV10 single point with band energies, 3 runs (18 atoms): from 11 s (24 k-points, bands at 35 k-points) to 16 s (24 k-points, bands at 29 k-points) on 16 vCPUs, summing to 40 s.", "Together these used 66 vCPU-minutes."]}}